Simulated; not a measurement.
{"formula": "ZrO2", "space_group": "C2/m", "property": "effective masses", "method": {"name": "r²SCAN without spin–orbit coupling or phonons, as the bare bands' conductivity masses, averaged over each edge's carriers at 300 K", "program": "The DFT code and BoltzTraP2 26.3.1", "known_error": "In our tests against HSE06 with spin–orbit coupling, r²SCAN's mean masses were 8% off for the electrons of 12 semiconductors and 13% off for the holes of nine, which were mostly too light."}, "notes": ["A carrier's mass is the harmonic mean over directions.", "The distance to the next band is the least at one k-point, among the states within 0.1 eV of the edge.", "Coordinates of k are in the reciprocal axes of the conventional cell.", "The remaining notes are on the crystal's structure and ground state.", "The gap in r²SCAN is typically 20 to 30% too narrow, by our tests."], "values": {"electron_mass_mₑ": 1.5, "electron_masses_by_direction_mₑ": {"at 4° from [101]": 0.99, "along b": 2.0, "along [10−1]": 2.2}, "electron_density_of_states_mass_mₑ": 1.6, "effective_density_of_conduction_states_at_300_K_per_cm3": 5.1e+19, "conduction_bottom_at": "zone-boundary point k = (0, 1, 0)", "distance_to_the_next_conduction_band_eV": 0.7, "hole_mass_mₑ": 2.6, "hole_masses_by_direction_mₑ": {"at 10° from the normal to the bc plane": 1.5, "along b": 2.9, "at 10° from c": 7.0}, "hole_density_of_states_mass_mₑ": 3.3, "effective_density_of_valence_states_at_300_K_per_cm3": 1.5e+20, "valence_top_at": "Γ", "distance_to_the_next_valence_band_eV": 0.01}, "structure": {"cell": {"a": 6.146, "b": 8.927, "c": 5.739, "beta": 121.58}, "sites": [["Zr", "2a", 0, 0, 0], ["Zr", "4h", 0, 0.1827, 0.5], ["O", "4i", 0.1734, 0, 0.7692], ["O", "8j", 0.2039, 0.1705, 0.2866]], "relaxed_in": "r²SCAN", "starting_structure": "a calculated one from the Alexandria database"}, "ground_state": {"method": "r²SCAN", "program": "dft", "energy_above_hull_meV_per_atom": 128, "magnetic_order": "none"}, "notes_on_the_results": {"notes": ["The remaining notes are on the crystal's structure and ground state.", "The crystal lies 128 meV per atom above another structure of this formula, a measured one (COD 2300296) in space group P2_1/c."]}, "run_times": {"this_property": ["r²SCAN single point with band energies (9 atoms, 72 k-points, bands at 129 k-points): 21 s on 4 vCPUs (Intel Xeon).", "r²SCAN single point with band energies, 4 runs (9 atoms, 72 k-points): from 6 s (bands at 298 k-points) to 12 s (bands at 320 k-points) on 16 vCPUs, summing to 33 s.", "BoltzTraP2, band interpolation and Boltzmann transport (9 atoms, 4 bands, 655 irreducible k-points): 11 s on 4 vCPUs (AMD EPYC).", "Together these used 11 vCPU-minutes."]}}